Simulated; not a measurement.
{"formula": "Lu2O3", "space_group": "Ia-3", "property": "barrier to an ion's migration", "of": {"ion": "O", "charge": -2, "mechanism": "vacancy", "path": "the easiest"}, "method": {"name": "HSE06 in a supercell, on paths from nudged elastic bands in the learned potential PET-MAD", "program": "The DFT code, with UPET 0.3.1 and ASE 3.30 for the paths", "known_error": "In our tests on 21 barriers of charged defects in insulators, nearly all of them vacancies, HSE06 missed the measured one by 0.16 eV on average and was too low in 17, where r²SCAN missed by 0.13 eV."}, "notes": ["The barrier is the least energy, above the lowest form of one isolated vacancy, at which the hops that were found join into an endless path. The energy to make the vacancy, its binding to other defects, and zero-point motion are left out.", "The supercell has 80 atoms and repeats every 10.4 Å, with the crystal's lattice held. The vacancy is made by removing O²⁻, against a uniform background charge, so no polaron goes with it. The lattice is r²SCAN's, and HSE06's own could give another barrier. The potential has no notion of charge, so its own energies may be those of another charge.", "The potential's own values come from structures that the learned potential PET-MAD relaxed and DFT didn't. The potential was trained on r²SCAN, and has no notion of charge.", "HSE06 samples the supercell's whole zone with one special k-point.", "Fixed settings of the search for hops, unless a run says otherwise: BFGS relaxes the defect's forms to 0.015 eV/Å or for 150 steps, whichever comes first. A band starts with 5 to 9 images between its ends, and has springs of 1 eV/Å² and the improved tangent. FIRE moves it to 0.3 eV/Å or for 25 steps, and then, with its top image climbing and looser limits for the others, to 0.04 eV/Å or for 80 steps. A band that passes a resting place is split there. A top image that hasn't settled is then moved on its own, by BFGS. A hop is given up if its ends relax to other places, if over 0.12 eV/Å is left on its top image, or if an atom jumps over 2.2 Å between images. In a larger cell BFGS relaxes each form and saddle to 0.01 eV/Å or for 110 steps, with a saddle kept from moving along its band. Any band still running 120 minutes into the search is stopped, and so is any relaxation at 180 minutes.", "Fixed settings of DFT's correction of a hop: it takes up to 10 quasi-Newton steps, which start from the potential's force constants and move no atom over 0.2 Å. They end once the next is predicted to change the energy by under 0.02 eV, or 0.06 after the last that is allowed, and that change is added. A saddle whose first forces reach 0.15 eV/Å (rms) is also tested by a step off it, if any step is left. HSE06 takes its own such steps after the semilocal functional's, from that one's geometry and force constants wherever it has settled the cell.", "The remaining notes are on the crystal's structure and ground state.", "The gap in r²SCAN is typically 20 to 30% too narrow, by our tests."], "caution": "Some of these results are doubtful; see the notes after them.", "structure": {"cell": {"a": 10.359}, "sites": [["Lu", "8a", 0, 0, 0], ["Lu", "24d", 0.2831, 0, 0.25], ["O", "48e", 0.0975, 0.1417, 0.6299]], "relaxed_in": "r²SCAN", "starting_structure": "a calculated one from the Materials Project"}, "values": {"barrier_eV": 1.05, "path_crosses_the_crystal": "in all three directions", "hops_calculated_in_DFT": [{"between": "two O sites", "length_Å": 2.86, "saddle_above_the_lowest_form_eV": 1.05}], "neighbours_of_the_moving_ion": {"at_the_limiting_saddle": "2 Lu at 2.05 Å and 3 O at 2.76 to 3.11 Å", "nearest_other_atom_there": "Lu at 2.99 Å", "nearest_Lu_there_had_they_not_moved": "1.75 to 1.86 Å", "nearest_Lu_when_it_is_on_its_lattice_site": "4 at 2.19 to 2.29 Å"}, "by_the_learned_potential_alone": {"barrier_without_size_correction_eV": 1.11, "energies_along_the_limiting_hop_without_size_correction_eV": [0.0, 0.22, 0.75, 1.11, 0.83, 0.28, 0.0], "limiting_hop_bows_by_Å": 0.4}}, "ground_state": {"method": "r²SCAN", "program": "dft", "energy_above_hull_meV_per_atom": 0, "magnetic_order": "none"}, "notes_on_the_results": {"notes": ["The path also needs 1 other kind of hop, with a lower saddle, which this calculation left to the potential.", "The barrier isn't corrected for the strain between the defect and its periodic copies, which is often worth 0.1 eV. The potential's correction, from a cell of 320 atoms (17.9 Å), wasn't applied, since its energies, on structures that it relaxed and DFT didn't, shift there against each other by up to 0.13 eV, which for an anion's vacancy may come from a change of its charge in the potential, and not from strain. By a sum over point charges, the charge's interaction with its copies makes the barrier too high by about 0.5 eV divided by the static permittivity, which wasn't calculated.", "For comparison, r²SCAN by the DFT code puts the limiting saddle 1.06 eV above the same form of the vacancy, in the same supercell, where HSE06 has 1.05.", "On the vacancy and the saddle as r²SCAN had relaxed them, HSE06 found forces of 0.07 and 0.03 eV/Å (rms), so small that the gain from relaxing was only estimated.", "In the supercell the potential has 1.11 eV for the saddle that limits its own easiest path, and on the same structures, with no atom moved, a second potential, PET-OMat, has 1.30 eV.", "The search follows a limited number of forms and hops, and can miss a lower path. Of 8 candidate hops, 6 were followed to a saddle.", "The remaining notes are on the crystal's structure and ground state.", "Learned potentials relaxed some other structures of this formula and put them higher, and DFT didn't calculate them, so one may still be lower."]}, "run_times": {"this_property": ["HSE06 single point, 3 runs: from 25 s (40 atoms, 2×2×2 k-mesh) to 87 s (79 atoms, 1 k-point, charged cell) on 16 vCPUs (AMD EPYC), summing to 3.2 min.", "r²SCAN single point, 6 runs: from 14 s (40 atoms, 2×2×2 k-mesh) to 29 s (79 atoms, 1 k-point, charged cell) on 4 vCPUs (AMD EPYC), summing to 2.5 min.", "The learned potential PET-MAD, relaxations and nudged elastic bands for a vacancy's hops (79 atoms, at least 6 paths, minima and saddles relaxed again with 319 atoms): 6.3 min on 16 vCPUs (AMD EPYC).", "The learned potential PET-MAD, finite-difference Hessian to precondition DFT's steps, 2 runs (79 atoms): 64 to 66 s each on 4 vCPUs (AMD EPYC).", "Together these used 2.9 vCPU-hours."]}}